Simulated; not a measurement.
{"reaction": "Cu(NEt2) → Cu(NHEt) + C2H4", "what": "Loss of an alkene from NEt2 in (diethylamido)copper, in the gas", "ligands": {"NEt2": "diethylamido", "NHEt": "ethylamido"}, "about": "Each species is calculated as one uncharged molecule in vacuum, in its lowest form found, whatever its form in a real solid, liquid or vapour. Molecules are chosen to fill series, and some have never been made.", "series": ["Loss of an alkene from NEt2 in M(NEt2), in the gas", "Loss of an alkene from X in CuX, in the gas"], "method": {"program": "The DFT code, in Gaussian basis sets, with all electrons and scalar relativity (X2C).", "structures": "Shapes, conformers and spins were searched with the learned potential OrbMol-v2. The lowest few of each spin were then relaxed in PBE0-D3(BJ), which also gave the harmonic vibrations. That used x2c-TZVPPall on C and H, and the energies' basis on other atoms.", "energies": "Single points on those structures, each with a search for lower electronic states, in x2c-TZVPPall (quadruple zeta from K on) with added diffuse functions, and with no counterpoise correction. Open shells are unrestricted, and so is a singlet where that lowers it. Each species has the spin that is lowest in ωB97M-V, which is the main method. ωB97M(2) is a double hybrid. Its second-order term can fail badly for a partly filled d shell, above all in the first row.", "CCSD(T)": "On restricted Hartree–Fock orbitals, in x2c-TZVPPall, plus MP2's change on going to x2c-QZVPPall with added diffuse functions. Hf to Hg instead have cc-pwCVTZ-PP and cc-pwCVQZ-PP, with core potentials. The valence is correlated, with any shells just under it, and the rest is frozen. It isn't extrapolated to a complete basis.", "thermal_terms": "An ideal gas at 1 bar, of rigid rotors with PBE0-D3(BJ)'s unscaled harmonic vibrations. The entropy of modes under about 100 cm⁻¹ is damped by Grimme's formula. Only one conformer counts, so entropies and free energies of floppy molecules are rough. All the methods share these terms, and the spin–orbit shift.", "charges_and_bond_orders": "Intrinsic charges and spin populations come from the DFT code's own form of intrinsic atomic orbitals, and bond orders are Wiberg–Mayer indices in similar orbitals.", "spin_orbit_coupling": "Only degenerate radicals' first-order lowering is counted, from their PBE0 orbitals, or for a free atom from the DFT code's built-in PBE atom."}, "check_against_measurements": "This kind of step is unchecked, as the check had no such case. On 16 measured enthalpies of reductive elimination (of H2, CH4, SiH4 or a halogen, mostly from groups 13 and 14), ωB97M-V is off by a mean of 11 kJ/mol (3.7%), and passes the marks that were set beforehand.", "check_of_the_search": "Of 139 random reactions that were searched again, with 2.5 times the effort and other random starts, 0 of 263 species and 2 of 32 saddles came out over 4 kJ/mol lower. The largest fall in a barrier was 41 kJ/mol (13%). The reaction enthalpies moved by a mean of 0.1 kJ/mol (0.04%). That leaves out 1 whose repeat hadn't ended.", "doubts": ["Some of these results are doubtful; see the notes after them."], "products_less_reactants": {"enthalpy_at_298_K_kJ_per_mol": {"ωB97M-V": 80.3, "PBE0-D3(BJ)": 94.7, "r²SCAN-D4": 88.6, "ωB97M(2)": 84.3, "CCSD(T)": 82.3}, "agreement": "The 5 values agree on its sign. They span 14 kJ/mol, or 18% of ωB97M-V's.", "its_parts_kJ_per_mol": {"ωB97M-V electronic energy": 89.1, "spin–orbit shift": 0.0, "PBE0-D3(BJ) zero-point energy": -11.9, "heating to 298 K": 3.1}, "PBE0-D3(BJ)_entropy_at_298_K_J_per_mol_K": 167, "ωB97M-V_Gibbs_energy_at_1_bar_kJ_per_mol": {"298 K": 31, "500 K": -4, "700 K": -38}, "D3(BJ)_dispersion's_part_of_PBE0's_value_kJ_per_mol": 10.5}, "barrier": {"path": "One step, in the reactant's spin, in which a hydrogen moves from the alkyl group's second carbon to the ligand's donor atom, whose bond to that group breaks. No other mechanism was searched, and one may be faster.", "search": "It's the lowest found in 32 tries with the learned potential OrbMol-v2, refined in PBE0-D3(BJ). Only the potential's own saddle, which lies close by, was followed downhill to both sides.", "check_against_measurements": "This kind of step is unchecked, as the check had no such case. A check on 9 measured activation energies (of β-hydride elimination from alkyls of B, Al and Ga, and of the decay of SiH4, Si2H6 and GeH4) missed its marks, as only 5 gave a saddle in PBE0. With ωB97M-V added for such saddles, 9 of the same cases give one, and ωB97M-V is off by a mean of 10 kJ/mol (6.3%), and most on Si2H6, whose saddle lies under its products. Its changes between like molecules are 83% off, and too few are clear for a verdict.", "from_the_separate_reactants_to_the_saddle_without_tunnelling": {"enthalpy_at_298_K_kJ_per_mol": {"ωB97M-V": 235.6, "PBE0-D3(BJ)": 211.6, "r²SCAN-D4": 200.7, "ωB97M(2)": 233.3, "CCSD(T)": 222.1}, "agreement": "The 5 values agree on its sign. They span 35 kJ/mol, or 15% of ωB97M-V's.", "its_parts_kJ_per_mol": {"ωB97M-V electronic energy": 250.0, "spin–orbit shift": 0.0, "PBE0-D3(BJ) zero-point energy": -13.6, "heating to 298 K": -0.7}, "PBE0-D3(BJ)_entropy_at_298_K_J_per_mol_K": 1, "ωB97M-V_Gibbs_energy_at_1_bar_kJ_per_mol": {"298 K": 235, "500 K": 235, "700 K": 234}, "D3(BJ)_dispersion's_part_of_PBE0's_value_kJ_per_mol": -1.6}, "saddle_in_PBE0-D3(BJ)": {"imaginary_wavenumber_cm⁻¹": 1903, "breaking": [{"bond": "C–H", "length_Å": 1.544, "order": 0.36}, {"bond": "N–C", "length_Å": 1.528, "order": 0.92}], "forming": [{"bond": "N–H", "length_Å": 1.226, "order": 0.51}], "moving_hydrogen's_intrinsic_charge_e": 0.25, "centre's_intrinsic_charge_e": 0.33, "atoms_Å": "Cu 0.000 0.000 0.000; C 0.456 -3.756 0.936; C -0.049 -2.887 -0.167; N 0.843 -1.681 0.118; C 2.080 -1.764 -0.684; C 3.113 -0.756 -0.234; H 1.088 -2.358 1.110; H 1.107 -4.583 0.670; H -0.237 -3.986 1.740; H -1.093 -2.586 -0.071; H 0.115 -3.245 -1.185; H 2.481 -2.778 -0.565; H 1.845 -1.639 -1.743; H 4.041 -0.883 -0.795; H 2.761 0.268 -0.387; H 3.337 -0.879 0.827"}}, "rates": {"method": "Transition-state theory for this one path, with no tunnelling or recrossing. It's capped where the step or its reverse would outrun the collisions of hard spheres 5 Å across. It's the forward rate alone, in the high-pressure limit, so a small molecule at a reactor's pressure can be far slower, and a surface far faster. The rates aren't checked against measurements, and an error of 10 kJ/mol changes one 8-fold at 300 °C. The methods share their entropies, whose error can be tenfold too, and isn't in the spread.", "200 °C": {"log10_of_the_rate_per_s": {"ωB97M-V": -13.0, "PBE0-D3(BJ)": -10.3, "r²SCAN-D4": -9.1, "ωB97M(2)": -12.7, "CCSD(T)": -11.5}, "spread_across_methods_in_powers_of_ten": 3.9, "in_ωB97M-V": {"set_by": "the saddle", "ΔH_kJ_per_mol": 236, "log10_of_the_prefactor_of_exp(−ΔH/RT)_per_s": 13.1}}, "300 °C": {"log10_of_the_rate_per_s": {"ωB97M-V": -8.3, "PBE0-D3(BJ)": -6.1, "r²SCAN-D4": -5.1, "ωB97M(2)": -8.1, "CCSD(T)": -7.1}, "spread_across_methods_in_powers_of_ten": 3.2, "in_ωB97M-V": {"set_by": "the saddle", "ΔH_kJ_per_mol": 236, "log10_of_the_prefactor_of_exp(−ΔH/RT)_per_s": 13.2}}, "400 °C": {"log10_of_the_rate_per_s": {"ωB97M-V": -5.0, "PBE0-D3(BJ)": -3.2, "r²SCAN-D4": -2.3, "ωB97M(2)": -4.9, "CCSD(T)": -4.0}, "spread_across_methods_in_powers_of_ten": 2.7, "in_ωB97M-V": {"set_by": "the saddle", "ΔH_kJ_per_mol": 236, "log10_of_the_prefactor_of_exp(−ΔH/RT)_per_s": 13.3}}}, "species": [{"species": "Cu(NEt2)", "name": "(diethylamido)copper", "formula": "C4H10CuN", "spin": "singlet", "spins_tried": ["singlet", "triplet"], "starts_relaxed": {"by the learned potential": 38, "by DFT, until clearly higher": 2}, "in_PBE0-D3(BJ)": {"bonds_to_the_centre": [{"ligand": "NEt2", "count": 1, "distances_Å": {"Cu–N": 1.82}, "bond_order": 0.76, "relaxed_force_constant_N_per_m": 236, "ligand's_intrinsic_charge_e": -0.47}], "centre's_charge_e": {"intrinsic": 0.47, "Bader": 0.43}, "dipole_moment_D": 2.07, "highest_filled_level_eV": -5.14, "orbital_gap_eV": 3.04, "zero_point_energy_kJ_per_mol": 359.9, "entropy_at_298_K_J_per_mol_K": 373, "strongest_harmonic_infrared_bands_[cm⁻¹,km/mol]": [[1198, 77], [2918, 228], [2956, 121], [3095, 83], [3126, 53]], "atoms_Å": "Cu 0.000 0.000 0.000; C -0.955 -2.887 -0.219; C -0.195 -2.386 -1.426; N 0.665 -1.271 -1.121; C 1.377 -0.807 -2.285; C 2.285 0.365 -1.988; H -0.267 -3.137 0.591; H -1.541 -3.775 -0.462; H -1.649 -2.122 0.149; H -0.907 -2.161 -2.241; H 0.436 -3.207 -1.806; H 1.995 -1.640 -2.659; H 0.700 -0.546 -3.118; H 2.865 0.648 -2.868; H 1.701 1.240 -1.679; H 2.977 0.119 -1.181"}}, {"species": "Cu(NHEt)", "name": "(ethylamido)copper", "formula": "C2H6CuN", "spin": "singlet", "spins_tried": ["singlet", "triplet"], "starts_relaxed": {"by the learned potential": 30, "by DFT, until clearly higher": 5}, "in_PBE0-D3(BJ)": {"bonds_to_the_centre": [{"ligand": "NHEt", "count": 1, "distances_Å": {"Cu–N": 1.809}, "bond_order": 0.83, "relaxed_force_constant_N_per_m": 250, "ligand's_intrinsic_charge_e": -0.46}], "centre's_charge_e": {"intrinsic": 0.46, "Bader": 0.41}, "dipole_moment_D": 2.25, "highest_filled_level_eV": -5.63, "orbital_gap_eV": 3.49, "zero_point_energy_kJ_per_mol": 213.8, "entropy_at_298_K_J_per_mol_K": 321, "strongest_harmonic_infrared_bands_[cm⁻¹,km/mol]": [[631, 63], [1127, 42], [2980, 44], [3097, 49], [3108, 42]], "atoms_Å": "Cu 0.000 0.000 0.000; C -3.189 0.221 -0.969; C -2.243 1.411 -0.904; N -1.193 1.357 0.095; H -2.636 -0.690 -1.218; H -3.675 0.059 -0.003; H -3.970 0.368 -1.721; H -2.837 2.318 -0.715; H -1.782 1.558 -1.885; H -1.620 1.326 1.017"}}, {"species": "C2H4", "name": "ethylene", "formula": "C2H4", "smiles": "C=C", "spin": "singlet"}], "notes_on_the_results": {"doubts": ["The DFT code warned of the saddle in ωB97M-V (changed spin), so that method's value is less sure.", "The DFT code warned of the saddle in ωB97M(2) (changed spin), so that method's value is less sure.", "The DFT code warned of the saddle in r²SCAN-D4 (changed spin, unstable start), so that method's value is less sure."]}, "run_times": ["search over shapes, conformers and spins, with the learned potential OrbMol-v2, 3 runs (6 to 16 atoms): 14 to 52 s each on 4 vCPUs (AMD EPYC).", "PBE0-D3(BJ) relaxations and vibrations, in the DFT code (16 atoms): 202 s on 8 vCPUs (AMD EPYC).", "single points in four functionals, with PBE0's charges and bond orders, in the DFT code, 2 runs (16 atoms): 260 to 391 s each on 8 vCPUs (AMD EPYC).", "PBE0-D3(BJ) relaxations and vibrations, in the DFT code, 2 runs (6 to 10 atoms): 10 to 368 s each on 4 vCPUs (AMD EPYC).", "single points in four functionals, with PBE0's charges and bond orders, in the DFT code, 2 runs (6 to 10 atoms): 17 to 330 s each on 4 vCPUs (AMD EPYC).", "CCSD(T) in a triple-zeta basis, and MP2 in a quadruple-zeta one, in the DFT code, 2 runs (16 atoms): 309 to 317 s each on 16 vCPUs (AMD EPYC).", "CCSD(T) in a triple-zeta basis, and MP2 in a quadruple-zeta one, in the DFT code (10 atoms): 77 s on 8 vCPUs (AMD EPYC).", "CCSD(T) in a triple-zeta basis, and MP2 in a quadruple-zeta one, in the DFT code (6 atoms): 5 s on 4 vCPUs (AMD EPYC).", "search for the saddle point, with the learned potential OrbMol-v2 (16 atoms): 321 s on 4 vCPUs (AMD EPYC).", "PBE0-D3(BJ) saddle search and vibrations, in the DFT code (16 atoms): 256 s on 8 vCPUs (AMD EPYC)."]}